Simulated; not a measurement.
{"formula": "C18H4Cl4N4S4", "space_group": "P-1", "property": "orbital make-up of the electronic states", "method": {"name": "r²SCAN+rVV10, with Löwdin's projections of the states", "program": "our DFT code", "known_error": "In our tests on 61 crystals, our DFT code and VASP agreed within 0.05 eV on a centre and 1 point on a share nine times in ten, but another choice of orbitals often changes a share by 10 to 60% of itself, and typically moves a centre by 0.1 eV, or by 0.3 for an early metal's d and 0.7 for a metal's p."}, "notes": ["Our DFT code projects the states on free atoms' orbitals, made orthogonal by Löwdin's method, and our own script averages over energy, so counts and shares are approximate.", "A shell's centre is the mean energy of the middle 80% of its filled states, over all its element's atoms, and its marks are the means around their 10% and 90% points. Its count includes its share of the bonds, so a formally empty shell has one too.", "Energies are from the valence-band top, and states are counted down to −12 eV. A shell may have gaps between its marks, so its centre is a mean and needn't be a level. Weight in a distant band can pull a mark far out, and the centre too.", "The shares of the highest filled and the lowest empty state are means over any states that are degenerate with them. Those within 0.3 eV can differ, since a flatter band nearby can outweigh that state.", "The rest of the states lies in shells that aren't named, such as most elements' outer s, or in no orbital, as between the atoms."], "caution": "Some of these results are doubtful; see the notes after them.", "values": {"filled_shells": {"C 2p": {"electrons_per_atom": 2.4, "centre_eV": -6.29, "lower_mark_eV": -10.5, "upper_mark_eV": -2.1}, "H 1s": {"electrons_per_atom": 0.7, "centre_eV": -7.06, "lower_mark_eV": -11.3, "upper_mark_eV": -5.0}, "N 2p": {"electrons_per_atom": 3.3, "centre_eV": -4.71, "lower_mark_eV": -9.2, "upper_mark_eV": -1.8}, "S 3p": {"electrons_per_atom": 3.7, "centre_eV": -4.69, "lower_mark_eV": -8.3, "upper_mark_eV": -1.5}, "Cl 3p": {"electrons_per_atom": 5.0, "centre_eV": -4.41, "lower_mark_eV": -7.8, "upper_mark_eV": -2.5}}, "shares_within_0.3_eV_of_the_valence_band_top_percent": {"S 3p": 45, "C 2p": 39, "N 2p": 11, "Cl 3p": 3, "the rest": 2}, "shares_within_0.3_eV_of_the_conduction_band_bottom_percent": {"C 2p": 52, "N 2p": 37, "S 3p": 6, "Cl 3p": 2, "the rest": 4}, "shares_of_the_highest_filled_state_percent": {"S 3p": 45, "C 2p": 38, "N 2p": 11, "Cl 3p": 3, "the rest": 3}, "shares_of_the_lowest_empty_state_percent": {"C 2p": 55, "N 2p": 38, "Cl 3p": 2, "S 3p": 2, "the rest": 4}}, "structure": {"cell": {"a": 6.064, "b": 7.554, "c": 10.287, "alpha": 87.89, "beta": 78.63, "gamma": 78.41}, "sites": [["C", "2i", 0.0013, 0.0335, 0.0599], ["C", "2i", 0.1089, 0.6054, 0.2886], ["C", "2i", 0.1116, 0.7103, 0.506], ["C", "2i", 0.1145, 0.8101, 0.7106], ["C", "2i", 0.1227, 0.3061, 0.6999], ["C", "2i", 0.1209, 0.198, 0.4833], ["C", "2i", 0.121, 0.0997, 0.2779], ["C", "2i", 0.224, 0.6117, 0.3906], ["C", "2i", 0.2359, 0.208, 0.5878], ["H", "2i", 0.4001, 0.5405, 0.3834], ["H", "2i", 0.4129, 0.1386, 0.5795], ["N", "2i", 0.2279, 0.7167, 0.6061], ["N", "2i", 0.2357, 0.1023, 0.372], ["S", "2i", 0.2412, 0.8317, 0.8455], ["S", "2i", 0.2485, 0.9901, 0.128], ["Cl", "2i", 0.2491, 0.4907, 0.1446], ["Cl", "2i", 0.2677, 0.3238, 0.8252]], "relaxed_in": "r²SCAN+rVV10", "starting_structure": "a measured one from the Crystallography Open Database"}, "ground_state": {"method": "r²SCAN+rVV10", "program": "our DFT code", "energy_above_hull_meV_per_atom": 263, "magnetic_order": "none"}, "notes_on_the_results": {"notes": ["What a shell has below the lowest energy that is counted, as in the 2s bands of N, O and F, is left out, so its count can be short. That limit may run through a band here, so the marks and centres of C 2p and H 1s may depend on it.", "The remaining notes are on the crystal's structure and ground state.", "In our tests on crystals of molecules, so narrow a gap in r²SCAN+rVV10 was typically 25 to 40% narrower than HSE06's, which may itself be too narrow."]}, "run_times": {"this_property": ["Our DFT code, r²SCAN+rVV10 single point with density of states (34 atoms, 60 k-points, 480-point k-mesh for the density of states): 93 s on 16 vCPUs (AMD EPYC)."]}}